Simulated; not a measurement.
{"formula": "V3W3Si2", "space_group": "R32", "property": "relaxed structure and formation energy", "method": {"name": "r²SCAN", "program": "our DFT code", "known_error": "On alloys and other crystals with few anions or none in our tests, it missed measured formation enthalpies by 0.05 eV per atom and volumes by 1.5% on average. Its competing phases and elements may have used one too. Put on one zero, their energies agreed within 0.13 meV per atom in nine of ten, but about one magnetic run in fifty ended in another state."}, "notes": ["A learned potential took the relaxation's first steps, and DFT finished it. No distortion of lower symmetry was looked for, except any that an order of spins or orbitals brings, so the crystal may be unstable against one.", "The values with spin–orbit coupling rest on a further run, with no atom moved. All the others leave it out. In our tests on six compounds, our DFT code and VASP differed by 0.01 eV per atom on average in the coupling's effect on the formation energy.", "The hull is built from a list of measured and predicted phases of these elements, in the same method. Most of those were relaxed by a learned potential and then loosely by DFT, which in a few left the potential's cell as it was.", "In our tests the cohesive energies of 22 transition metals missed by 0.4 eV per atom on average, and a compound carries its elements' errors in proportion.", "The states at the Fermi level are averaged over about 0.1 eV.", "The formation energy is relative to bcc V, bcc W and diamond Si.", "Our list of phases has no other structure of this formula, so none was compared."], "structure": {"cell": {"a": 6.776, "c": 8.291}, "sites": [["V", "9d", 0.252, 0, 0], ["W", "9e", 0.751, 0, 0.5], ["Si", "6c", 0, 0, 0.2426]], "relaxed_in": "r²SCAN", "before_relaxation": {"source": "a calculated one, made by putting other elements into a structure from the Materials Project or the Crystallography Open Database and relaxing it with the learned potential PET-OMat", "space_group": "R32", "cell": {"a": 6.828, "c": 8.355}, "sites": [["V", "9d", 0.2529, 0, 0], ["W", "9e", 0.7512, 0, 0.5], ["Si", "6c", 0, 0, 0.2441]]}}, "values": {"formation_energy_eV_per_atom": -0.402, "energy_above_hull_meV_per_atom": 0, "cohesive_energy_eV_per_atom": 6.31, "band_gap_eV": 0.0, "states_at_fermi_level_per_eV_per_atom": 0.37, "unenhanced_sommerfeld_coefficient_mJ_per_K2_per_mol_of_atoms": 0.87, "density_g_per_cm3": 11.49, "volume_Å3_per_atom": 13.74, "magnetic_order": "none", "formation_energy_with_spin_orbit_eV_per_atom": -0.388, "band_gap_with_spin_orbit_eV": 0.0, "states_at_fermi_level_with_spin_orbit_per_eV_per_atom": 0.38, "dimensions_of_bonding": 3, "is_polar": false, "nearest_neighbours_Å": {"V–W": 2.39, "V–Si": 2.64}, "neighbours": {"V": "6 W (2 at 2.39, 2 at 2.92 and 2 at 2.94 Å), 4 Si (2 at 2.64 and 2 at 2.69 Å) and 4 V (2 at 2.92 and 2 at 2.96 Å)", "W": "6 V (2 at 2.39, 2 at 2.92 and 2 at 2.94 Å), 4 Si (2 at 2.67 and 2 at 2.72 Å) and 4 W (2 at 2.92 and 2 at 2.94 Å)", "Si": "6 V (3 at 2.64 and 3 at 2.69 Å) and 6 W (3 at 2.67 and 3 at 2.72 Å) [icosahedron]"}, "lowest_mixture_of_other_formulas": [{"formula": "V5Si3", "space_group": "I4/mcm", "share_of_atoms": 0.5, "formation_energy_eV_per_atom": -0.622, "structure_is_from": "the Materials Project"}, {"formula": "W", "share_of_atoms": 0.333}, {"formula": "V3W2Si3", "space_group": "Ibam", "share_of_atoms": 0.167, "formation_energy_eV_per_atom": -0.484, "structure_is_by_analogy": true}], "energy_above_that_mixture_meV_per_atom": -10}, "notes_on_the_results": {"notes": ["The relaxed crystal is itself among the listed phases, one built by analogy with a form of V₃Mo₃Si₂.", "No lower state came from starting with parallel spins."]}, "run_times": {"relaxation_and_ground_state": ["Our DFT code, r²SCAN single point, 5 runs (8 atoms): from 8 s (320 k-points, light settings) to 18 s (864 k-points) on 4 vCPUs (AMD EPYC), summing to 67 s.", "Our DFT code, r²SCAN relaxation (8 atoms, 500 k-points, 6 steps): 10 s on 16 vCPUs (AMD EPYC).", "Our DFT code, r²SCAN single point with band energies (8 atoms, 500 k-points, bands at 213 k-points): 11 s on 16 vCPUs (AMD EPYC).", "Our DFT code, r²SCAN single point with density of states (8 atoms, 6×6×6 k-mesh, 12×12×12 k-mesh for the density of states): 21 s on 4 vCPUs (AMD EPYC).", "Our DFT code, r²SCAN+SOC single point with density of states (8 atoms, 6×6×6 k-mesh, 12×12×12 k-mesh for the density of states): 24 s on 16 vCPUs (AMD EPYC).", "Together these used 18 vCPU-minutes."]}}